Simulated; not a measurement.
{"formula": "CaAgSb", "space_group": "P6_3mc", "property": "large polarons", "method": {"name": "r²SCAN+rVV10, by Fröhlich's model and Feynman's solution of it, from the band masses, the Born charges and the vibrations at Γ, with the response to a field in r²SCAN", "program": "dft", "known_error": "In our tests on six simple semiconductors and halides, the electrons' coupling lay within 20% of the value that follows from measurements in five (listed by Devreese, arXiv:cond-mat/0004497) and was half of it in CuCl (whose measured phonon we took from memory), and holes, edges of d or f bands and compounds of Pb, Bi or Po weren't tested."}, "notes": ["Spin–orbit coupling is left out. Where an edge is made of the levels of Sb, other than s levels, it can change that carrier's mass severalfold, and the other values change with the mass.", "Masses are in electron masses, at the polar phonons' energy from each band edge, and α is the Fröhlich coupling. The model leaves out short-range forces, which can trap a carrier whatever its α.", "The remaining notes are on the crystal's structure and ground state.", "With spin–orbit coupling a gap in r²SCAN+rVV10 is usually too narrow, so it needn't be nearer the real one than the gap without."], "caution": "Some of these results are doubtful; see the notes after them.", "structure": {"cell": {"a": 4.718, "c": 7.642}, "sites": [["Ca", "2a", 0, 0, 0], ["Ag", "2b", "1/3", "2/3", 0.1928], ["Sb", "2b", "1/3", "2/3", 0.7847]], "relaxed_in": "r²SCAN+rVV10", "starting_structure": "a calculated one from the Open Quantum Materials Database"}, "values": {"electron_frohlich_coupling": 0.405, "electron_polaron_binding_meV": 8.3, "electron_polaron_mass_m_e": 0.39, "hole_frohlich_coupling": 0.329, "hole_polaron_binding_meV": 6.8, "hole_polaron_mass_m_e": 0.35, "mean_longitudinal_polar_phonon_meV": 21}, "ground_state": {"method": "r²SCAN+rVV10", "program": "dft", "energy_above_hull_meV_per_atom": 6, "magnetic_order": "none"}, "notes_on_the_results": {"notes": ["ε∞ is 13.72 and ε₀ is 19.9, and 1/ε∞ − 1/ε₀, as a mean over directions, is 0.0224. The longitudinal polar modes that screen most lie between 10 and 25 meV.", "Electrons, at M: the conductivity mass is 0.36, and α uses ⟨√m⟩² = 0.46. Summed over the polar modes, α is 0.40, and with a mean phonon of 20 meV the length √(ħ/2mω) is 20.1 Å. The polaron is bound by 8.3 meV, and its mass is 0.39. With the band's anisotropy, the coupling is taken to add to the polaron's mass as α = 0.51 would in a round band. By direction and band, the masses run from about 0.16 to 1.2 or more, so one mass stands for them only roughly.", "Holes, at Γ: the conductivity mass is 0.33, and α uses ⟨√m⟩² = 0.32, over 2 bands. Summed over the polar modes, α is 0.33, and with a mean phonon of 21 meV the length √(ħ/2mω) is 24.2 Å. The polaron is bound by 6.8 meV, and its mass is 0.35.", "With so narrow a calculated gap, ε∞ and a light band's mass can be far off, and the polarons' values with them.", "The remaining notes are on the crystal's structure and ground state.", "The crystal lies 6 meV per atom above another structure of this formula, one built by analogy with a form of CaAgAs, in space group P-62m.", "In r²SCAN+rVV10, a gap as narrow as this crystal's is often half the real one, or less."]}, "run_times": {"this_property": ["r²SCAN+rVV10 finite-difference Γ-point phonons with their ground state (6 atoms, 196 k-points): 18 s on 16 vCPUs (AMD EPYC).", "r²SCAN DFPT permittivity and Born charges with their ground state (6 atoms, 196 k-points, 2,025-point k-mesh for the density and further k-points of its own for the field's response): 3.0 min on 4 vCPUs (AMD EPYC).", "r²SCAN+rVV10 single point with band energies, 2 runs (6 atoms, 196 k-points): 11 s (bands at 49 k-points) and 12 s (bands at 42 k-points) on 4 vCPUs (AMD EPYC).", "Together these used 19 vCPU-minutes."]}}